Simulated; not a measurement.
{"formula": "Y2NiZn5", "space_group": "Cmcm", "property": "relaxed structure and formation energy", "method": {"name": "r²SCAN", "program": "dft", "known_error": "On alloys and other crystals with few anions or none in our tests, it missed measured formation enthalpies by 0.05 eV per atom and volumes by 1.5% on average. Its competing phases and elements may have used any of our builds. Put on one zero, their energies agreed within 0.13 meV per atom in nine of ten, but about one magnetic run in fifty ended in another state."}, "notes": ["A learned potential took the relaxation's first steps, and DFT finished it. No distortion of lower symmetry was looked for, except any that an order of spins or orbitals brings, so the crystal may be unstable against one.", "The hull is built from a list of measured and predicted phases of these elements, in the same method. Most of those were relaxed by a learned potential and then loosely by DFT, which in a few left the potential's cell as it was.", "In our tests the cohesive energies of 22 transition metals missed by 0.4 eV per atom on average, and a compound carries its elements' errors in proportion.", "The states at the Fermi level are averaged over about 0.1 eV.", "A label such as Y1 counts that element's sites, in the structure's order.", "The formation energy is relative to hcp Y (ferromagnetic in r²SCAN, unlike the real metal; the moments lower that metal by about 40 meV per Y atom), ferromagnetic fcc Ni and hcp Zn.", "Our list of phases has no other structure of this formula, so none was compared."], "values": {"formation_energy_eV_per_atom": -0.348, "energy_above_hull_meV_per_atom": 76, "cohesive_energy_eV_per_atom": 2.88, "band_gap_eV": 0.0, "states_at_fermi_level_per_eV_per_atom": 0.47, "unenhanced_sommerfeld_coefficient_mJ_per_K2_per_mol_of_atoms": 1.11, "density_g_per_cm3": 6.53, "volume_Å3_per_atom": 17.9, "magnetic_order": "none", "dimensions_of_bonding": 3, "is_polar": false, "nearest_neighbours_Å": {"Ni–Zn": 2.41, "Zn–Zn": 2.48, "Y–Ni": 2.95, "Y–Zn": 2.96}, "neighbours": {"Y1": "10 Zn (4 at 3.09, 2 at 3.15 and 4 at 3.39 Å), 4 Ni at 3.14 Å and 2 Y at 3.69 Å", "Y2": "2 Ni at 2.95 Å, 13 Zn at 2.96 to 3.55 Å and 2 Y at 3.69 Å", "Ni": "3 Zn (1 at 2.41 and 2 at 2.45 Å) and 6 Y (2 at 2.95 and 4 at 3.14 Å)", "Zn1": "1 Ni at 2.41 Å, 6 Zn (2 at 2.51 and 4 at 2.83 Å) and 5 Y (1 at 3.36 and 4 at 3.39 Å) [distorted cuboctahedron]", "Zn2": "6 Zn at 2.48 to 2.83 Å and 4 Y (2 at 3.07, 1 at 3.14 and 1 at 3.15 Å)", "Zn3": "1 Ni at 2.45 Å, 4 Zn (2 at 2.48, 1 at 2.51 and 1 at 2.68 Å) and 4 Y (2 at 2.96 and 2 at 3.09 Å)"}, "lowest_mixture_of_other_formulas": [{"formula": "YZn2", "space_group": "Imma", "share_of_atoms": 0.551, "formation_energy_eV_per_atom": -0.453, "structure_is_by_analogy": true}, {"formula": "YNi2Zn3", "space_group": "P6/mmm", "share_of_atoms": 0.309, "formation_energy_eV_per_atom": -0.407, "structure_is_by_analogy": true}, {"formula": "Y2Ni3Zn14", "space_group": "R-3m", "share_of_atoms": 0.14, "formation_energy_eV_per_atom": -0.35, "structure_is_from": "our own calculations"}], "energy_above_that_mixture_meV_per_atom": 76}, "structure": {"cell": {"a": 4.143, "b": 15.735, "c": 8.785}, "sites": [["Y", "4a", 0, 0, 0], ["Y", "4c", 0, 0.1884, 0.25], ["Ni", "4c", 0, 0.5551, 0.25], ["Zn", "4c", 0, 0.402, 0.25], ["Zn", "8f", 0, 0.1913, 0.6077], ["Zn", "8f", 0, 0.3549, 0.5229]], "relaxed_in": "r²SCAN", "before_relaxation": {"source": "a calculated one from the Alexandria database", "space_group": "Cmcm", "cell": {"a": 4.134, "b": 15.998, "c": 8.948}, "sites": [["Y", "4a", 0, 0, 0], ["Y", "4c", 0, 0.1866, 0.25], ["Ni", "4c", 0, 0.5542, 0.25], ["Zn", "4c", 0, 0.4014, 0.25], ["Zn", "8f", 0, 0.1932, 0.6077], ["Zn", "8f", 0, 0.357, 0.5241]]}}, "notes_on_the_results": {"notes": ["No lower state came from starting with parallel spins."]}, "run_times": {"relaxation_and_ground_state": ["The learned potential PET-OMat, first guess at the structure, which DFT may not use (16 atoms): 9 s on 4 vCPUs (AMD EPYC).", "r²SCAN single point, 2 runs (16 atoms): 20 s (108 k-points, light settings) and 37 s (40 k-points, spin-polarised) on 4 vCPUs (Intel Xeon).", "r²SCAN single point, 3 runs (16 atoms): from 14 s (108 k-points, spin-polarised, light settings) to 36 s (400 k-points) on 16 vCPUs (Intel Xeon), summing to 69 s.", "r²SCAN relaxation (16 atoms, 144 k-points, 6 steps): 18 s on 16 vCPUs (Intel Xeon).", "r²SCAN single point with band energies (16 atoms, 192 k-points, bands at 168 k-points): 25 s on 16 vCPUs (Intel Xeon).", "Together these used 34 vCPU-minutes."]}}